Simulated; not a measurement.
{"formula": "Mn3Rh", "space_group": "Pm-3m", "property": "orbital make-up of the electronic states", "method": {"name": "r²SCAN, with Löwdin's projections of the states", "program": "our DFT code", "known_error": "In our tests on 61 crystals, our DFT code and VASP agreed within 0.05 eV on a centre and 1 point on a share nine times in ten, but another choice of orbitals often changes a share by 10 to 60% of itself, and typically moves a centre by 0.1 eV, or by 0.3 for an early metal's d and 0.7 for a metal's p."}, "notes": ["Our DFT code projects the states on free atoms' orbitals, made orthogonal by Löwdin's method, and our own script averages over energy, so counts and shares are approximate.", "A shell's centre is the mean energy of the middle 80% of its filled states, over all its element's atoms, and its marks are the means around their 10% and 90% points. Its count includes its share of the bonds, so a formally empty shell has one too.", "Energies are from the Fermi level, and states are counted down to −12 eV. A shell may have gaps between its marks, so its centre is a mean and needn't be a level. Weight in a distant band can pull a mark far out, and the centre too.", "Densities of states are of both spins, and are converged to about 5%, except beside narrow peaks and in dips. Those at the Fermi level are averaged over about 0.1 eV, so beside a steep edge they take in its tail.", "The rest of the states lies in shells that aren't named, such as most elements' outer s, or in no orbital, as between the atoms. Most metals' empty p shells aren't projected on, so their neighbours' counts and shares take in part of that weight.", "The remaining notes are on the crystal's structure and ground state.", "r²SCAN can give a metal moments that are too large, or that the real one lacks, and can choose the wrong order.", "r²SCAN's large moments on Mn made several metals' volumes over 5% too large in our tests."], "caution": "The crystal's structure or ground state is in some doubt; see the notes after the results.", "values": {"filled_shells": {"Mn 3d": {"electrons_per_atom": 5.6, "centre_eV": -3.34, "lower_mark_eV": -4.8, "upper_mark_eV": -1.3}, "Rh 4d": {"electrons_per_atom": 8.5, "centre_eV": -2.8, "lower_mark_eV": -4.8, "upper_mark_eV": -1.2}}, "states_at_the_fermi_level_per_eV_per_atom": 0.36, "mean_states_per_eV_per_atom_in_ranges_from_the_fermi_level": {"−1.5 to 0 eV": 0.69, "−0.3 to 0 eV": 0.39, "0 to 0.3 eV": 0.39, "0 to 1.5 eV": 1.05}, "shares_at_the_fermi_level_percent": {"Mn 3d": 64, "Rh 4d": 13, "the rest": 23}, "states_at_the_fermi_level_per_eV_per_atom_of_its_element": {"Mn 3d": 0.31, "Rh 4d": 0.18}}, "structure": {"cell": {"a": 3.83}, "sites": [["Mn", "3c", 0, 0.5, 0.5], ["Rh", "1a", 0, 0, 0]], "relaxed_in": "r²SCAN", "starting_structure": "a measured one from the Crystallography Open Database"}, "ground_state": {"method": "r²SCAN", "program": "our DFT code", "energy_above_hull_meV_per_atom": 0, "magnetic_order": "ferrimagnetic"}, "notes_on_the_results": {"notes": ["Within 1.5 eV of the Fermi level the density of states, per eV and atom and averaged over about 0.1 eV, is highest (1.71) at +1.40 eV. Within 1.5 eV of the Fermi level it is lowest (0.36) at +0.05 eV.", "The remaining notes are on the crystal's structure and ground state.", "A non-collinear magnetic order, of which none was calculated, is likely to be lower.", "In its magnetic order, a distortion strains the crystal by up to 2.4%, which is averaged out in the structure that is given."]}, "run_times": {"this_property": ["Our DFT code, r²SCAN single point with density of states (4 atoms, 810 k-points, 5,202-point k-mesh for the density of states, spin-polarised): 34 s on 4 vCPUs (AMD EPYC)."]}}